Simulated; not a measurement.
{"formula": "Ba3Zn2Ga4", "space_group": "P-6m2", "property": "Bader charges", "method": {"name": "r²SCAN, with Bader's analysis of the density", "program": "our DFT code", "known_error": "In our tests on over 100 crystals, our DFT code's and VASP's mean charges of an element differed by 0.01 e in the median, and by about 0.3 e at most, in perchlorates, where our DFT code's match a calculation with all the electrons."}, "notes": ["Sites are numbered by element in the order of the structure's list, and are given only where an element's atoms differ by 0.05 e or more.", "A Bader charge is not an oxidation state: in a salt it's usually smaller, and in an alloy it also counts how the atoms share the space.", "Our own script averages the atoms' charges, and gives any maximum of the density on a bond between two like atoms of a non-metal or metalloid to those atoms.", "Electrons between the atoms, as in an electride, count as an atom's unless the density has a maximum there."], "caution": "The crystal's structure or ground state is in some doubt; see the notes after the results.", "values": {"mean_charges_e": {"Ba": 1.21, "Zn": -0.52, "Ga": -0.65}, "charges_of_unlike_sites_e": {"Zn1": -0.57, "Zn2": -0.57, "Zn3": -0.47, "Ga1": -0.61, "Ga2": -0.61, "Ga3": -0.62, "Ga4": -0.62, "Ga5": -0.74}, "mean_basin_volumes_Å3": {"Ba": 30.3, "Zn": 26.5, "Ga": 28.6}}, "structure": {"cell": {"a": 4.404, "c": 30.757}, "sites": [["Ba", "2g", 0, 0, 0.084], ["Ba", "2g", 0, 0, 0.2507], ["Ba", "2g", 0, 0, 0.4164], ["Zn", "1c", "1/3", "2/3", 0], ["Zn", "1e", "2/3", "1/3", 0], ["Zn", "2h", "1/3", "2/3", 0.3336], ["Ga", "1d", "1/3", "2/3", 0.5], ["Ga", "1f", "2/3", "1/3", 0.5], ["Ga", "2h", "1/3", "2/3", 0.1671], ["Ga", "2i", "2/3", "1/3", 0.1671], ["Ga", "2i", "2/3", "1/3", 0.3336]], "relaxed_in": "r²SCAN", "starting_structure": "a calculated one from the Alexandria database"}, "ground_state": {"method": "r²SCAN", "program": "our DFT code", "energy_above_hull_meV_per_atom": 23, "magnetic_order": "ferrimagnetic", "kind_of_order_is_decided_in_this_method": false}, "notes_on_the_results": {"notes": ["The remaining notes are on the crystal's structure and ground state.", "DFT often gives a metal weak moments that the real one lacks, so this one's may not be real."]}, "run_times": {"this_property": ["Our DFT code, r²SCAN single point with Bader charges, 2 runs (18 atoms, 242 k-points, spin-polarised): 2.2 to 7.7 min each on 16 vCPUs (AMD EPYC)."]}}